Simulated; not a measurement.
{"material": "amorphous Hf₇₄Y₁₅Ti₁₁ oxide", "nominal_atomic_percent": {"Hf": 25.3, "O": 65.81, "Ti": 3.76, "Y": 5.13}, "how_its_cells_were_made": "The learned potential PET-MAD-S 1.6 cooled 6 melts of about 100 atoms (starting temperature 4100 to 4500 K) at 90 to 290 K/ps, with its pressure corrected to DFT's, to 45% of their starting temperature, and then to 300 K in a few ps. VASP, in r²SCAN+rVV10 without spin, then relaxed each glass's atoms and volume at 0 K. Springs kept the hot anions from pairing. So fast a quench leaves more disorder than a real glass has, and the composition may really crystallise or unmix.", "cell": "Number 5 of 6. One cell's values scatter about the glass's.", "atoms_in_the_cell": {"Hf": 25, "O": 67, "Ti": 4, "Y": 6}, "structure": {"method": "A learned potential's quench, last relaxed in r²SCAN+rVV10 by our DFT code.", "cubic_cell_side_angstrom": 10.747, "positions_angstrom": {"Hf": [[4.38, 0.87, 4.1], [2.68, 2.9, 2.1], [10.61, 1.33, 2.55], [7.54, 10.44, 4.87], [2.42, 9.84, 1.66], [8.23, 9.61, 9.33], [7.86, 10.27, 1.6], [1.35, 10.0, 8.84], [8.99, 6.11, 3.28], [1.15, 3.64, 8.15], [10.56, 4.65, 0.65], [0.12, 6.73, 8.65], [3.16, 6.93, 7.48], [10.72, 7.89, 1.02], [8.41, 7.79, 6.68], [9.56, 4.9, 6.29], [6.22, 5.58, 1.8], [3.6, 1.44, 7.88], [9.83, 1.75, 9.71], [10.6, 1.34, 6.37], [5.53, 9.24, 7.1], [2.91, 6.09, 1.1], [5.26, 8.04, 10.21], [7.78, 2.91, 1.37], [6.32, 5.35, 6.4]], "O": [[6.34, 1.43, 4.35], [1.81, 5.58, 8.1], [4.24, 8.5, 8.5], [10.39, 5.15, 4.47], [1.27, 1.52, 7.97], [7.78, 3.75, 5.9], [3.13, 3.38, 8.06], [3.48, 8.52, 6.07], [0.61, 3.28, 2.05], [6.35, 4.01, 0.39], [1.08, 8.55, 4.62], [5.5, 9.95, 5.1], [7.84, 0.89, 9.46], [4.1, 1.23, 2.06], [0.34, 9.89, 2.22], [9.01, 8.97, 5.11], [10.13, 4.82, 8.33], [6.7, 3.81, 3.05], [5.38, 0.48, 7.44], [9.06, 9.08, 0.41], [8.93, 3.49, 10.5], [1.68, 1.09, 1.6], [1.98, 7.76, 2.04], [2.77, 4.99, 2.99], [9.33, 1.22, 0.97], [3.39, 4.05, 0.65], [0.96, 10.19, 6.72], [9.45, 8.26, 8.39], [3.06, 0.2, 9.33], [1.24, 9.14, 10.7], [7.6, 9.86, 6.94], [4.86, 5.91, 7.68], [3.45, 2.73, 4.01], [3.23, 0.69, 5.85], [8.96, 2.63, 3.16], [6.76, 1.21, 1.44], [6.57, 9.67, 0.04], [3.16, 9.98, 3.62], [4.99, 2.1, 9.29], [9.67, 6.51, 10.43], [8.19, 6.13, 5.18], [10.22, 10.61, 9.18], [3.92, 6.45, 10.16], [7.96, 5.99, 7.55], [8.56, 4.96, 1.66], [1.59, 8.1, 8.24], [4.07, 9.36, 0.64], [0.41, 0.63, 4.47], [0.09, 6.02, 2.14], [6.79, 9.5, 3.05], [5.0, 3.69, 5.98], [9.38, 2.24, 7.85], [9.7, 7.97, 2.88], [6.57, 6.59, 0.06], [8.97, 0.01, 3.28], [5.26, 5.71, 4.5], [6.59, 4.04, 8.27], [4.65, 6.8, 2.0], [0.34, 3.3, 6.23], [1.22, 6.04, 10.67], [6.33, 7.62, 6.02], [7.15, 6.88, 2.91], [10.33, 6.76, 6.61], [6.73, 8.35, 8.66], [0.63, 3.15, 10.05], [2.81, 5.77, 5.65], [8.59, 1.3, 5.6]], "Ti": [[10.36, 9.42, 3.91], [2.28, 9.78, 5.46], [3.91, 4.52, 4.8], [7.58, 2.79, 4.35]], "Y": [[4.66, 4.3, 9.41], [7.89, 5.29, 9.62], [7.06, 2.0, 7.71], [5.43, 7.94, 3.9], [1.37, 6.39, 4.05], [5.06, 0.64, 0.13]]}}, "density": {"method": "The volume that VASP's r²SCAN+rVV10 gave after the learned potential's quench.", "known_error": "It was 4% from the measured density (root mean square) in 45 oxide glasses and dense films.", "g_per_cm3": 8.37}, "thermal_conductivity": {"method": "Calculated by the harmonic theory of Allen and Feldman, in r²SCAN+rVV10 without spin, by our plane-wave PAW DFT code. That relaxed the cell's atoms again at its volume, to 0.003 eV/Å, and found its force constants by perturbation theory, at 500 eV and Γ. They were interpolated to 4×4×4 wavevectors, with the long-ranged forces of the Born charges. A mode's diffusivity sums its couplings to the others by the heat flux, and we gave that sum's delta function a Gaussian's standard deviation of 1.1 meV, which is four spacings of the lower half of the modes. The modes have Bose–Einstein statistics, and the structure is frozen at every temperature. Anharmonicity, the long free paths of sound waves, any electrons' heat and a film's interfaces are left out.", "known_error": "It usually reads low, and it failed its check on films. For about 55 bulk oxide glasses at room temperature, it gave a median 0.8 of the measured value, and 0.65 to 1.1 for eight in ten. About a quarter of those were measured as diffusivities, which we multiplied by our own heat capacities. For 19 oxide and nitride films the median was 0.8 too, but that range was 0.5 to 1.6, and it predicted the changes between one laboratory's films no better than assuming none. In–Zn and In–Ga–Zn oxides read 0.45 to 0.75, and no oxide of Hf or Zr could be checked. Other temperatures are nearly unchecked, and the cold values can be much lower still, as Si₃N₄'s was at 100 K.", "at_300_k_w_per_m_k": 0.892, "along_x_y_and_z_at_300_k_w_per_m_k": [0.878, 0.93, 0.869], "by_temperature_w_per_m_k": {"100 K": 0.428, "150 K": 0.599, "200 K": 0.729, "250 K": 0.824, "300 K": 0.892, "400 K": 0.976, "500 K": 1.02, "600 K": 1.05}}, "dielectric_response": {"method": "Perturbation theory in r²SCAN+rVV10 by our DFT code, on a shifted 2×2×2 mesh, with the ions' part from the harmonic modes at Γ. One soft mode can dominate that part in a cell.", "known_error": "These weren't themselves checked against measurements. In 356 oxide cells both constants were a median 2% above those of a method in VASP, whose static constant erred by about 25% against measured oxides. That one was 1.6 to 1.8 times too high for five of nine films with much La or Zr, and only 0.4 to 0.6 of the four highest measured constants, those of Nb₂O₅, SrTa₂O₆, LaLuO₃ and a bismuth borate.", "electronic_dielectric_constant": 4.5, "static_dielectric_constant": 19.8, "mean_born_charges_e": {"Hf": 4.94, "O": -2.48, "Ti": 4.7, "Y": 4.02}}, "notes_on_the_results": {"remarks": ["3 of the 6 melts showed Bragg peaks at first, and ended amorphous only when cooled again, faster."]}, "run_times": ["r²SCAN+rVV10 relaxation, perturbation theory with a field and Allen–Feldman sums in our DFT code (102 atoms): 867 s on 16 vCPUs (AMD EPYC)."]}